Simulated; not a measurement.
{"formula": "MgCoGe", "space_group": "Pnma", "property": "Bader charges", "method": {"name": "r²SCAN, with Bader's analysis of the density", "program": "our DFT code", "known_error": "In our tests on over 100 crystals, our DFT code's and VASP's mean charges of an element differed by 0.01 e in the median, and by about 0.3 e at most, in perchlorates, where our DFT code's match a calculation with all the electrons."}, "notes": ["A Bader charge is not an oxidation state: in a salt it's usually smaller, and in an alloy it also counts how the atoms share the space.", "Our own script averages the atoms' charges, and gives any maximum of the density on a bond between two like atoms of a non-metal or metalloid to those atoms.", "Electrons between the atoms, as in an electride, count as an atom's unless the density has a maximum there.", "The remaining notes are on the crystal's structure and ground state.", "r²SCAN puts the magnetic metals Cr, Fe and Co too low in energy beside many of their compounds, so one that has been made can seem unstable, most of all where that element is among its competing phases.", "r²SCAN can give a metal moments that are too large, or that the real one lacks, and can choose the wrong order."], "caution": "The crystal's structure or ground state is in some doubt; see the notes after the results.", "values": {"mean_charges_e": {"Mg": 1.61, "Co": -0.59, "Ge": -1.02}, "mean_basin_volumes_Å3": {"Mg": 5.8, "Co": 16.1, "Ge": 22.4}}, "structure": {"cell": {"a": 6.535, "b": 3.974, "c": 6.825}, "sites": [["Mg", "4c", 0.0018, 0.25, 0.1802], ["Co", "4c", 0.3561, 0.25, 0.9514], ["Ge", "4c", 0.2088, 0.25, 0.625]], "relaxed_in": "r²SCAN", "starting_structure": "a calculated one from the Open Quantum Materials Database"}, "ground_state": {"method": "r²SCAN", "program": "our DFT code", "energy_above_hull_meV_per_atom": 16, "magnetic_order": "antiferromagnetic"}, "notes_on_the_results": {"notes": ["The remaining notes are on the crystal's structure and ground state.", "The crystal's relaxation moved far from the starting structure.", "The crystal lies 16 meV per atom above another structure of this formula, one from the Materials Project in space group P4/nmm.", "In its magnetic order, a distortion strains the crystal by up to 0.2%, which is averaged out in the structure that is given."]}, "run_times": {"this_property": ["Our DFT code, r²SCAN single point with Bader charges (24 atoms, 256 k-points, spin-polarised): 2.8 min on 16 vCPUs (Intel Xeon)."]}}